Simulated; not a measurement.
{"material": "amorphous Al₁O₁.₂₉N₀.₁₄ on monolayer WSe₂", "family": "amorphous insulators on monolayer channels", "design": {"channel": "WSe2", "host": "Al", "guest": null, "share": 0.5, "nitrogen": 0.1}, "what": "one periodic stack of amorphous Al₁O₁.₂₉N₀.₁₄ and monolayer WSe₂, with two interfaces", "formula": "Al61W12H8N9O82Se24", "method": "A stack is periodic, with one perfect trigonal prismatic sheet of 12 formula units between the two faces of a film of the insulator. The film was melted and quenched alone by the learned potential PET-MAD, with every mass set to 25 u, and four hydrogens on each face, which extra anions balance (two H₂O in an oxide). Restraints kept it within 21 Å, the anions apart, and each hydrogen on an anion near its face. That potential, with D3's dispersion, laid the sheet on the film and set the stack's height. Then r²SCAN+rVV10 relaxed its atoms for up to about eight steps at Γ, and r²SCAN at one other k-point lined up the sheet and the film's middle by the potentials at their atoms. The insulator's edges are medians over 6 cells of the glass alone, which PET-MAD quenched and r²SCAN relaxed. They are from PBE0 with 1/ε∞ of exact exchange, in one snapshot of PET-MAD's zero-point and 300 K vibrations. The sheet is cut from the 2H crystal, as r²SCAN+rVV10 relaxes that. Its edges are the free sheet's in HSE06, each moved as spin–orbit coupling moves r²SCAN's. The code is our DFT code, but for the crystal, the spin–orbit shifts and the glass's ε∞, which are VASP's.", "check_against_measurements": {"summary": "This method failed its check, against 20 barriers for holes by photoemission on MoS₂ and WS₂ of one or more layers. A change of insulator was 1.31 eV off (root mean square), where 0.5 was allowed and predicting no change gives 1.28. The values were 1.0 eV off, and the worst, one each of TiO₂ and ZnO, 2.5 eV. Three changes of channel on silica were 0.95 eV off, against 0.57. Six conduction edges by internal photoemission were from 0.4 eV too low to 1.4 eV too high. These figures are from before hydrogen was tethered to the anions in the melt. The channel's gap, which the barrier for electrons subtracts, is unchecked, as are the density, the permittivity and the bonds.", "properties": {}}, "caveats": ["The barriers rest on the dipoles of the film's faces, which the potential and the assumed amount of hydrogen set, and the standard errors leave that out. The potential feels no long-range field, and nothing keeps a film unpolarised. So a stack's barriers are for the film's middle, between faces whose own can differ by 2 eV. An insulator that is grown on a sheet may meet it quite differently, and its screening of the sheet's gap isn't included.", "A stack has a gap if r²SCAN gives it over 0.3 eV at its one k-point. The others are averaged in, and the mean is unsound if they are the majority.", "By our own rule, a cell is partly crystallised if its cations' strongest Bragg peak is over half a perfect crystal's. Glassy ones have 0.15 to 0.4 of it, and some lie between.", "The hybrid's gaps of these glasses can miss those of real films by about 2 eV either way. Silica's is 9.9 eV against a measured 8.9 (Afanas'ev and Stesmans, 2000).", "The quick quench leaves defects in some films, such as molecules of water, or silicon with under four anions."], "this_stack": {"electron_barrier_ev": 1.152, "hole_barrier_ev": 3.568, "r2scan_gap_at_one_k_point_ev": 2.269}, "mean_of_all_stacks": {"electron_barrier_ev": 1.203, "hole_barrier_ev": 3.514, "percent_with_a_gap": 100.0}, "partly_crystallised": false, "strongest_bragg_peak_of_the_cations": 0.217, "closest_pair_across_without_hydrogen": {"atoms": "Se–O", "angstrom": 3.03}, "hydrogens_on_no_anion": 0, "quench_ps": 13.8, "structure_from_learned_potential": {"lattice_angstrom": [[11.424, 0.0, 0.0], [-5.712, 9.894, 0.0], [0.0, 0.0, 25.685]], "sites_fractional": [["W", 0.137, 0.6599, 0.0542], ["Se", 0.8031, 0.3266, 0.9897], ["Se", 0.8021, 0.3261, 0.1191], ["W", 0.3035, 0.9936, 0.0557], ["Se", 0.9696, 0.6615, 0.9903], ["Se", 0.9699, 0.66, 0.1185], ["W", 0.1369, 0.162, 0.0562], ["Se", 0.8029, 0.8263, 0.9904], ["Se", 0.802, 0.8262, 0.1202], ["W", 0.3037, 0.493, 0.0547], ["Se", 0.9706, 0.1599, 0.9906], ["Se", 0.9686, 0.1604, 0.1202], ["W", 0.4688, 0.8256, 0.0551], ["Se", 0.1366, 0.4926, 0.9897], ["Se", 0.1369, 0.4937, 0.1188], ["W", 0.4693, 0.3265, 0.0549], ["Se", 0.1359, 0.9953, 0.9926], ["Se", 0.1363, 0.9935, 0.1206], ["W", 0.636, 0.6596, 0.0551], ["Se", 0.3026, 0.3259, 0.9902], ["Se", 0.3045, 0.3283, 0.1204], ["W", 0.8035, 0.9932, 0.0552], ["Se", 0.4701, 0.66, 0.9902], ["Se", 0.4693, 0.6596, 0.1199], ["W", 0.636, 0.1603, 0.0546], ["Se", 0.3034, 0.8276, 0.9901], ["Se", 0.3013, 0.8246, 0.1193], ["W", 0.8017, 0.4922, 0.0546], ["Se", 0.4688, 0.1596, 0.9902], ["Se", 0.4704, 0.1603, 0.12], ["W", 0.9687, 0.8277, 0.0556], ["Se", 0.636, 0.4934, 0.9899], ["Se", 0.6363, 0.4927, 0.1195], ["W", 0.9693, 0.3263, 0.0548], ["Se", 0.6365, 0.9927, 0.9909], ["Se", 0.6355, 0.9931, 0.1196], ["Al", 0.4048, 0.4252, 0.649], ["O", 0.4267, 0.836, 0.6983], ["N", 0.8735, 0.5444, 0.857], ["O", 0.5157, 0.8063, 0.7822], ["Al", 0.8875, 0.4683, 0.3441], ["Al", 0.2913, 0.9284, 0.3583], ["O", 0.5864, 0.1367, 0.4251], ["O", 0.9186, 0.99, 0.7409], ["O", 0.4303, 0.5751, 0.4874], ["O", 0.5916, 0.5097, 0.6599], ["O", 0.2277, 0.3103, 0.6357], ["Al", 0.8816, 0.5787, 0.4499], ["O", 0.26, 0.246, 0.5385], ["O", 0.9189, 0.9565, 0.4116], ["Al", 0.9291, 0.6105, 0.2329], ["Al", 0.174, 0.7585, 0.4617], ["O", 0.3783, 0.3987, 0.2743], ["O", 0.1826, 0.9281, 0.882], ["Al", 0.5013, 0.7241, 0.7189], ["Al", 0.8529, 0.2595, 0.6417], ["N", 0.8918, 0.6056, 0.3089], ["Al", 0.3259, 0.8619, 0.6524], ["Al", 0.7622, 0.9437, 0.4303], ["O", 0.8965, 0.1028, 0.3213], ["O", 0.6068, 0.0717, 0.7631], ["O", 0.3081, 0.8908, 0.4248], ["Al", 0.9017, 0.2445, 0.3434], ["O", 0.1369, 0.9203, 0.3504], ["Al", 0.219, 0.248, 0.7976], ["O", 0.8032, 0.3772, 0.762], ["O", 0.2446, 0.5226, 0.5669], ["Al", 0.2702, 0.629, 0.3304], ["Al", 0.4894, 0.246, 0.8032], ["Al", 0.614, 0.4991, 0.5892], ["Al", 0.3223, 0.6153, 0.6251], ["N", 0.4809, 0.8803, 0.5012], ["O", 0.814, 0.2328, 0.574], ["Al", 0.9132, 0.0556, 0.8048], ["O", 0.907, 0.9001, 0.6308], ["O", 0.1345, 0.0786, 0.6633], ["Al", 0.6579, 0.2313, 0.7296], ["Al", 0.8952, 0.7146, 0.5601], ["Al", 0.4983, 0.7463, 0.4727], ["O", 0.5193, 0.2472, 0.7383], ["Al", 0.2442, 0.4595, 0.7444], ["Al", 0.6221, 0.8101, 0.8337], ["Al", 0.3329, 0.5089, 0.4266], ["Al", 0.8902, 0.8321, 0.7721], ["O", 0.4481, 0.7062, 0.4072], ["O", 0.8228, 0.687, 0.7376], ["O", 0.0607, 0.8746, 0.7822], ["O", 0.4878, 0.7473, 0.6006], ["O", 0.4391, 0.0606, 0.3342], ["O", 0.7319, 0.5497, 0.4227], ["O", 0.7541, 0.2795, 0.3547], ["O", 0.6826, 0.2145, 0.6631], ["Al", 0.1487, 0.814, 0.7414], ["O", 0.9722, 0.1178, 0.527], ["Al", 0.5239, 0.9015, 0.5688], ["Al", 0.8214, 0.1074, 0.5359], ["Al", 0.0205, 0.9148, 0.4526], ["Al", 0.565, 0.4338, 0.4187], ["N", 0.3607, 0.5516, 0.6869], ["Al", 0.6526, 0.7727, 0.6147], ["O", 0.0438, 0.6473, 0.7157], ["O", 0.3865, 0.071, 0.5047], ["Al", 0.7729, 0.6622, 0.2848], ["O", 0.6208, 0.6107, 0.3158], ["Al", 0.0235, 0.7943, 0.3106], ["O", 0.8021, 0.8773, 0.8216], ["Al", 0.7678, 0.8266, 0.5283], ["O", 0.5479, 0.342, 0.3569], ["O", 0.6268, 0.2332, 0.8383], ["Al", 0.3191, 0.4438, 0.531], ["Al", 0.508, 0.5298, 0.8152], ["O", 0.6183, 0.959, 0.8638], ["Al", 0.549, 0.2031, 0.6182], ["O", 0.1969, 0.7941, 0.5289], ["Al", 0.2385, 0.7684, 0.2568], ["Al", 0.2491, 0.1712, 0.6079], ["N", 0.716, 0.6829, 0.5726], ["Al", 0.8698, 0.9493, 0.3423], ["O", 0.1606, 0.0822, 0.4624], ["Al", 0.9782, 0.4773, 0.737], ["O", 0.2575, 0.7759, 0.3277], ["O", 0.9632, 0.5159, 0.4061], ["O", 0.8607, 0.5783, 0.5189], ["Al", 0.3296, 0.1825, 0.4888], ["O", 0.7933, 0.6361, 0.2201], ["O", 0.6965, 0.8672, 0.3674], ["Al", 0.0749, 0.4438, 0.4332], ["O", 0.4603, 0.3227, 0.4632], ["O", 0.8515, 0.1596, 0.8185], ["Al", 0.1161, 0.2043, 0.4918], ["Al", 0.486, 0.4372, 0.3238], ["O", 0.0795, 0.1047, 0.827], ["Al", 0.5567, 0.6973, 0.359], ["O", 0.3847, 0.8947, 0.2303], ["Al", 0.0372, 0.6067, 0.642], ["O", 0.9533, 0.4209, 0.6706], ["Al", 0.3027, 0.9548, 0.5562], ["O", 0.2074, 0.5137, 0.3817], ["O", 0.5563, 0.6541, 0.8614], ["Al", 0.0601, 0.4436, 0.248], ["O", 0.9889, 0.7286, 0.6163], ["O", 0.0257, 0.7614, 0.4425], ["O", 0.1409, 0.5925, 0.4777], ["O", 0.7137, 0.9359, 0.5669], ["O", 0.9797, 0.3988, 0.3106], ["O", 0.4372, 0.6751, 0.3091], ["O", 0.1996, 0.8943, 0.6797], ["O", 0.5571, 0.6132, 0.7553], ["Al", 0.826, 0.4102, 0.5463], ["O", 0.3149, 0.1663, 0.8124], ["N", 0.6706, 0.8021, 0.6837], ["O", 0.9374, 0.275, 0.4104], ["O", 0.6778, 0.8064, 0.4717], ["O", 0.761, 0.0756, 0.4677], ["O", 0.9599, 0.4863, 0.2124], ["O", 0.2985, 0.8931, 0.7787], ["O", 0.3289, 0.4248, 0.8019], ["O", 0.6653, 0.3701, 0.581], ["O", 0.9148, 0.1483, 0.6644], ["O", 0.1566, 0.2744, 0.7384], ["O", 0.1914, 0.0012, 0.5831], ["Al", 0.77, 0.2258, 0.438], ["O", 0.1107, 0.3267, 0.2345], ["Al", 0.6752, 0.6409, 0.7064], ["O", 0.8098, 0.3511, 0.4826], ["Al", 0.0934, 0.2007, 0.6777], ["Al", 0.1699, 0.0012, 0.8267], ["Al", 0.0715, 0.9106, 0.6373], ["Al", 0.6862, 0.1165, 0.8255], ["Al", 0.156, 0.615, 0.5513], ["N", 0.2195, 0.6951, 0.6223], ["Al", 0.5706, 0.1987, 0.3617], ["Al", 0.4518, 0.9113, 0.7603], ["N", 0.1882, 0.3758, 0.4675], ["O", 0.9886, 0.509, 0.578], ["O", 0.4598, 0.4965, 0.3868], ["O", 0.9285, 0.852, 0.5138], ["Al", 0.4585, 0.9985, 0.462], ["O", 0.2081, 0.5978, 0.2635], ["N", 0.4484, 0.9982, 0.6029], ["O", 0.8893, 0.8368, 0.3031], ["O", 0.0871, 0.7714, 0.2476], ["Al", 0.8439, 0.9603, 0.6786], ["O", 0.5805, 0.4222, 0.8213], ["O", 0.4209, 0.2454, 0.6282], ["O", 0.4469, 0.4704, 0.581], ["Al", 0.7386, 0.4162, 0.8214], ["O", 0.115, 0.4812, 0.766], ["H", 0.4359, 0.9669, 0.2546], ["H", 0.0469, 0.2317, 0.2368], ["H", 0.2844, 0.3539, 0.2639], ["H", 0.4384, 0.6327, 0.2767], ["H", 0.6237, 0.9686, 0.9017], ["H", 0.2163, 0.9791, 0.9135], ["H", 0.9687, 0.5605, 0.8578], ["H", 0.8624, 0.5989, 0.8854]]}, "structure_after_r2scan": {"lattice_angstrom": [[11.424, 0.0, 0.0], [-5.712, 9.894, 0.0], [0.0, 0.0, 25.685]], "sites_fractional": [["W", 0.1085, 0.6535, 0.0504], ["Se", 0.7748, 0.3213, 0.9858], ["Se", 0.7742, 0.3206, 0.1164], ["W", 0.274, 0.9869, 0.0515], ["Se", 0.9412, 0.6556, 0.9867], ["Se", 0.9426, 0.6538, 0.1156], ["W", 0.1086, 0.1557, 0.0522], ["Se", 0.775, 0.8209, 0.9865], ["Se", 0.7738, 0.8201, 0.1173], ["W", 0.2762, 0.4876, 0.0504], ["Se", 0.9414, 0.1538, 0.9866], ["Se", 0.941, 0.1548, 0.1168], ["W", 0.4401, 0.8194, 0.0517], ["Se", 0.108, 0.4864, 0.9855], ["Se", 0.1105, 0.4876, 0.1151], ["W", 0.4417, 0.321, 0.0509], ["Se", 0.1061, 0.9887, 0.9879], ["Se", 0.1084, 0.9883, 0.1172], ["W", 0.6083, 0.6543, 0.0514], ["Se", 0.2745, 0.3197, 0.9858], ["Se", 0.2769, 0.3227, 0.1164], ["W", 0.7754, 0.987, 0.0519], ["Se", 0.4427, 0.6551, 0.9859], ["Se", 0.4409, 0.6533, 0.1166], ["W", 0.6082, 0.1553, 0.0512], ["Se", 0.2753, 0.8207, 0.9861], ["Se", 0.2725, 0.8186, 0.116], ["W", 0.7742, 0.4869, 0.0512], ["Se", 0.4407, 0.1535, 0.986], ["Se", 0.4413, 0.1544, 0.1163], ["W", 0.9406, 0.8214, 0.0522], ["Se", 0.6085, 0.4882, 0.9859], ["Se", 0.6078, 0.4869, 0.1164], ["W", 0.9409, 0.3209, 0.0512], ["Se", 0.6081, 0.987, 0.9877], ["Se", 0.6073, 0.9875, 0.1164], ["Al", 0.4111, 0.4227, 0.651], ["O", 0.4391, 0.84, 0.6972], ["N", 0.8859, 0.5548, 0.8555], ["O", 0.5294, 0.8104, 0.7806], ["Al", 0.8928, 0.4651, 0.3457], ["Al", 0.2969, 0.9268, 0.3586], ["O", 0.5882, 0.1421, 0.4272], ["O", 0.9244, 0.9933, 0.7338], ["O", 0.4331, 0.5782, 0.4935], ["O", 0.5978, 0.5097, 0.6597], ["O", 0.2337, 0.3076, 0.6402], ["Al", 0.8887, 0.5901, 0.4475], ["O", 0.256, 0.2433, 0.5421], ["O", 0.9306, 0.956, 0.4142], ["Al", 0.9277, 0.606, 0.2347], ["Al", 0.183, 0.7579, 0.4626], ["O", 0.37, 0.3931, 0.2812], ["O", 0.1803, 0.9264, 0.8824], ["Al", 0.5131, 0.7268, 0.718], ["Al", 0.8596, 0.264, 0.6437], ["N", 0.8957, 0.6024, 0.3111], ["Al", 0.3333, 0.8661, 0.6535], ["Al", 0.7733, 0.9371, 0.4362], ["O", 0.8995, 0.0957, 0.3232], ["O", 0.6133, 0.076, 0.7631], ["O", 0.3157, 0.8902, 0.4254], ["Al", 0.914, 0.2418, 0.3436], ["O", 0.1429, 0.9195, 0.3503], ["Al", 0.2287, 0.2538, 0.7998], ["O", 0.8095, 0.3819, 0.7628], ["O", 0.2411, 0.5167, 0.5704], ["Al", 0.2702, 0.6256, 0.331], ["Al", 0.4971, 0.2497, 0.8061], ["Al", 0.6194, 0.4974, 0.5879], ["Al", 0.3238, 0.6153, 0.6265], ["N", 0.4869, 0.8851, 0.505], ["O", 0.8267, 0.2441, 0.5766], ["Al", 0.9216, 0.0623, 0.7989], ["O", 0.9133, 0.921, 0.6145], ["O", 0.1293, 0.0712, 0.6625], ["Al", 0.6635, 0.2368, 0.7307], ["Al", 0.895, 0.7047, 0.5573], ["Al", 0.5212, 0.7539, 0.4814], ["O", 0.5238, 0.2504, 0.7407], ["Al", 0.2522, 0.4624, 0.745], ["Al", 0.6363, 0.8163, 0.8324], ["Al", 0.3411, 0.5197, 0.432], ["Al", 0.9019, 0.8404, 0.7675], ["O", 0.4671, 0.7118, 0.4154], ["O", 0.8414, 0.6988, 0.7312], ["O", 0.0708, 0.8836, 0.7814], ["O", 0.487, 0.7454, 0.5985], ["O", 0.4449, 0.059, 0.3349], ["O", 0.7338, 0.5525, 0.4234], ["O", 0.7587, 0.2758, 0.3583], ["O", 0.6886, 0.2197, 0.6644], ["Al", 0.1569, 0.8189, 0.7418], ["O", 0.954, 0.0937, 0.5229], ["Al", 0.5388, 0.9121, 0.5721], ["Al", 0.8165, 0.1226, 0.531], ["Al", 0.0318, 0.9151, 0.4547], ["Al", 0.5669, 0.434, 0.4228], ["N", 0.3693, 0.5545, 0.6878], ["Al", 0.633, 0.7383, 0.6123], ["O", 0.0526, 0.6516, 0.7168], ["O", 0.3918, 0.0724, 0.5051], ["Al", 0.773, 0.6568, 0.288], ["O", 0.6203, 0.6059, 0.3191], ["Al", 0.0275, 0.7916, 0.3115], ["O", 0.8137, 0.8843, 0.8166], ["Al", 0.8296, 0.8891, 0.5454], ["O", 0.5463, 0.3389, 0.3612], ["O", 0.6368, 0.2372, 0.8396], ["Al", 0.3181, 0.4413, 0.5338], ["Al", 0.5208, 0.5354, 0.8152], ["O", 0.6324, 0.9646, 0.8621], ["Al", 0.5542, 0.204, 0.6191], ["O", 0.2009, 0.7945, 0.5297], ["Al", 0.239, 0.763, 0.2564], ["Al", 0.2535, 0.1705, 0.6102], ["N", 0.7253, 0.6814, 0.5728], ["Al", 0.8762, 0.9448, 0.3458], ["O", 0.168, 0.0851, 0.4645], ["Al", 0.9857, 0.4821, 0.7387], ["O", 0.2592, 0.7734, 0.3274], ["O", 0.9605, 0.5098, 0.409], ["O", 0.8639, 0.5694, 0.5159], ["Al", 0.3345, 0.1852, 0.4924], ["O", 0.7901, 0.6287, 0.2232], ["O", 0.7064, 0.86, 0.3734], ["Al", 0.0785, 0.442, 0.4361], ["O", 0.4664, 0.3317, 0.4708], ["O", 0.8603, 0.1659, 0.8129], ["Al", 0.1134, 0.1987, 0.4933], ["Al", 0.4836, 0.4345, 0.3282], ["O", 0.0842, 0.1082, 0.8252], ["Al", 0.5624, 0.6958, 0.3641], ["O", 0.3863, 0.8803, 0.2277], ["Al", 0.0425, 0.6113, 0.6434], ["O", 0.9597, 0.425, 0.6724], ["Al", 0.313, 0.9544, 0.5562], ["O", 0.2164, 0.5222, 0.3861], ["O", 0.57, 0.6614, 0.8607], ["Al", 0.0612, 0.4408, 0.2475], ["O", 0.9895, 0.7309, 0.6164], ["O", 0.0357, 0.7624, 0.4416], ["O", 0.1455, 0.5915, 0.4798], ["O", 0.7205, 0.9657, 0.5721], ["O", 0.9843, 0.3965, 0.3112], ["O", 0.442, 0.6788, 0.315], ["O", 0.2048, 0.8967, 0.6794], ["O", 0.5733, 0.6181, 0.7549], ["Al", 0.8341, 0.4075, 0.5466], ["O", 0.3223, 0.1708, 0.8164], ["N", 0.6777, 0.7981, 0.6787], ["O", 0.9502, 0.2772, 0.4097], ["O", 0.7039, 0.8249, 0.4875], ["O", 0.7625, 0.0754, 0.4626], ["O", 0.9601, 0.4841, 0.213], ["O", 0.3078, 0.8911, 0.7775], ["O", 0.3407, 0.4305, 0.8018], ["O", 0.6697, 0.3682, 0.5807], ["O", 0.9208, 0.1524, 0.664], ["O", 0.1632, 0.2756, 0.7405], ["O", 0.2036, 0.0044, 0.5834], ["Al", 0.776, 0.2262, 0.4336], ["O", 0.1091, 0.323, 0.2327], ["Al", 0.687, 0.643, 0.7046], ["O", 0.8236, 0.3277, 0.4875], ["Al", 0.0951, 0.1965, 0.6809], ["Al", 0.1723, 0.0066, 0.8285], ["Al", 0.0774, 0.9101, 0.6332], ["Al", 0.6964, 0.1216, 0.8249], ["Al", 0.1607, 0.6173, 0.5528], ["N", 0.2248, 0.6991, 0.6234], ["Al", 0.5726, 0.1977, 0.3635], ["Al", 0.4622, 0.9133, 0.7597], ["N", 0.191, 0.3739, 0.4711], ["O", 0.9929, 0.5158, 0.5798], ["O", 0.4603, 0.495, 0.3913], ["O", 0.9503, 0.8523, 0.5164], ["Al", 0.4657, 0.9992, 0.463], ["O", 0.2105, 0.5931, 0.2644], ["N", 0.4563, 0.0034, 0.6049], ["O", 0.8916, 0.831, 0.3058], ["O", 0.0879, 0.7667, 0.2482], ["Al", 0.8445, 0.9615, 0.6695], ["O", 0.5907, 0.4265, 0.8228], ["O", 0.4265, 0.2476, 0.6298], ["O", 0.4512, 0.4731, 0.5834], ["Al", 0.7481, 0.4198, 0.8233], ["O", 0.1229, 0.4838, 0.7666], ["H", 0.4453, 0.9556, 0.2495], ["H", 0.0437, 0.2307, 0.225], ["H", 0.2806, 0.3437, 0.2665], ["H", 0.4499, 0.647, 0.2811], ["H", 0.6209, 0.9668, 0.8998], ["H", 0.251, 0.9688, 0.9077], ["H", 0.9785, 0.5657, 0.8611], ["H", 0.8748, 0.6159, 0.881]]}, "definitions": "The barrier for holes is the channel's valence edge less the insulator's, and that for electrons is the insulator's conduction edge less the channel's. By our own rule, the glass's valence edge passes over one filled level for every 20 anions, which in oxides usually puts it 0.2 to 0.7 eV under the highest, and with nitrogen can put it further. Its conduction edge passes over up to as many empty levels that are spread over fewer than ten atoms.", "run_times": ["r²SCAN and HSE06 on the channel in our DFT code, 2 runs (3 to 12 atoms): 24 to 45 s each on 16 vCPUs (AMD EPYC, Intel Xeon).", "melt, quench and vibrations of the glass with PET-MAD, 6 runs (124 atoms): 1,336 to 3,092 s each on 4 vCPUs (AMD EPYC, Intel Xeon).", "r²SCAN relaxation of the glass in our DFT code, 6 runs (124 atoms): 96 to 401 s each on 16 vCPUs (AMD EPYC, Intel Xeon).", "levels of the glass in our DFT code, once with HSE06 and twice with dielectric-dependent PBE0, 6 runs (124 atoms): 102 to 258 s each on 16 vCPUs (AMD EPYC, Intel Xeon).", "melt and quench of the film with PET-MAD, 16 runs (160 atoms): 1,714 to 3,637 s each on 4 vCPUs (AMD EPYC).", "relaxation of the sheet on the film with PET-MAD and D3, 16 runs (196 atoms): 325 to 859 s each on 4 vCPUs (AMD EPYC, Intel Xeon).", "r²SCAN+rVV10 relaxation of the stack in our DFT code, 16 runs (196 atoms): 58 to 157 s each on 16 vCPUs (AMD EPYC, Intel Xeon)."]}